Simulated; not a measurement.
{"formula": "Ta3N5", "space_group": "Cmcm", "property": "a U for most anions' p and metals' d shells, and the gap", "method": {"name": "ACBN0, starting from the crystal as relaxed in r²SCAN", "program": "Octopus 16.4; Quantum ESPRESSO 7.5", "run_in": "PBEsol+U by ACBN0", "as_run": ["Octopus calculated a U, less its J, for each shell below, from its own orbitals and occupations by ACBN0, self-consistently in PBEsol, without spin or spin–orbit coupling and with no atom moved."], "by_quantity": ["band gap: PBEsol with ACBN0's U's"], "in_general": "ACBN0 gives most anions' p shells and most metals' filled or filling d shells a U, from their Hartree–Fock energy, self-consistently in PBEsol without spin–orbit coupling. Its orbitals aren't orthogonalised, which can change gaps by 1 eV. A magnet starts from its ground state's order, and its orbitals' states aren't searched. On 67 crystals, four magnetic, our tests missed measured gaps by 0.5 eV on average, and by up to 2.4. Octopus calculates the U's and the bands, and Quantum ESPRESSO checks the gap with the same U's. Our own scripts read the gaps from them."}, "notes": ["Octopus calculated a U, less its J, for each shell below, from its own orbitals and occupations by ACBN0, self-consistently in PBEsol, without spin or spin–orbit coupling and with no atom moved.", "The band edges were sought on the k-mesh, and at the ground state's own edges and nearest valleys."], "structure": {"cell": {"a": 3.873, "b": 10.261, "c": 10.296}, "sites": [["Ta", "4c", 0, 0.1968, 0.25], ["Ta", "8f", 0, 0.1333, 0.56], ["N", "4c", 0, 0.763, 0.25], ["N", "8f", 0, 0.047, 0.1188], ["N", "8f", 0, 0.3079, 0.0741]], "relaxed_in": "r²SCAN", "starting_structure": "a measured one from the Crystallography Open Database"}, "values": {"band_gap_by_ACBN0_in_eV": 2.19, "mean_U_of_the_most_electronegative_anion's_p_shell_by_ACBN0_in_eV": 5.6}, "notes_on_the_results": {"notes": ["Hubbard U: Ta1 5d 2.18, Ta2 5d 2.06, N1 2p 5.72, N2 2p 5.54 and N3 2p 5.70 eV. No other shell gets one. A state counts towards a U by its share on that shell, so the U is smaller, often by half, where the shell's band mixes with another.", "Band gap: those U's give 2.19 eV (Quantum ESPRESSO, which checks it, gives 2.20 eV). It is indirect, and the least direct one is 2.38 eV. In plain PBEsol, on the same structure, the gap is 1.21 eV."]}, "run_times": {"this_calculation": ["Octopus, PBEsol ACBN0 self-consistent DFT+U ground state with a second run without U (16 atoms, 32 k-points, 24×32×62 real-space grid): 28 min on 16 vCPUs (Intel Xeon)."]}}